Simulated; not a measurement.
{"formula": "Sn2SeS", "space_group": "Pmc2_1", "property": "spin–orbit splittings at the band edges", "method": {"name": "r²SCAN with spin–orbit coupling", "program": "dft", "known_error": "In our tests on 11 semiconductors with no atom heavier than tellurium, r²SCAN's split-off energies were typically 5% under the measured ones (in Carrier and Wei, arXiv:cond-mat/0403409), while its gaps are usually too narrow, and its spin splittings have had only one test against measurement (Sakano et al., arXiv:1205.3005)."}, "notes": ["The bands, and so the gap, were made self-consistent with spin–orbit coupling, with no atom moved.", "Coordinates of k are in the reciprocal axes of the conventional cell."], "caution": "The crystal's structure or ground state is in some doubt; see the notes after the results.", "structure": {"cell": {"a": 4.034, "b": 4.538, "c": 11.339}, "sites": [["Sn", "2a", 0, 0.1071, 0], ["Sn", "2b", 0.5, 0.3547, 0.2362], ["Se", "2a", 0, 0.2367, 0.7602], ["S", "2b", 0.5, 0.2631, 0.4642]], "relaxed_in": "r²SCAN+rVV10", "starting_structure": "a calculated one from the Materials Project"}, "values": {"r²SCAN_gap_without_the_coupling_eV": 0.77, "r²SCAN_gap_with_the_coupling_eV": 0.74, "valence_top_at": "zone-boundary point k = (0, 0.5, 0)", "conduction_bottom_at": "near k = (0.33, 0, 0)", "valence_spin_splitting_meV": 0, "valence_spin_splitting_coefficient_α_eV_Å": 0.19, "conduction_spin_splitting_meV": 27}, "ground_state": {"method": "r²SCAN+rVV10", "program": "dft", "energy_above_hull_meV_per_atom": 5, "magnetic_order": "none"}, "notes_on_the_results": {"notes": ["Without the coupling, neither edge is a threefold level that lies clear of the other bands, so no split-off energy is given.", "Spins at the valence edge: the band's two branches lie within 1 meV of each other. Near the zone-boundary point k = (0, 0.5, 0) they part by 2αk, with a linear coefficient α of 0.19 eV Å along [1 0 0], 0.13 along [0 1 0], and next to nothing at right angles to both. The spins turn the opposite way to k as k goes round the point, in Dresselhaus's pattern. Their component along any one axis makes up at most 67% of their squared length, with each direction of k weighted by its splitting squared. Rashba's pattern makes up 3% of the spins' squared length, with the same weights.", "Spins at the conduction edge: the band's two branches lie 27 meV apart, with their spins along [0 1 0]. The edge is a valley away from the k-points at which time reversal makes them meet, so it has no linear coefficient. Of such points the band comes nearest to the edge at the zone-boundary point k = (0.5, 0, 0), 225 meV higher, near which its branches part by 2αk, with α of 0.23 eV Å along [1 0 0] and next to nothing across it.", "The remaining notes are on the crystal's structure and ground state.", "At its size, the gap in r²SCAN+rVV10 is typically 20 to 40% too narrow, by our tests, and can be under half the real one."]}, "run_times": {"this_property": ["r²SCAN single point, 2 runs (8 atoms): 15 s (50 k-points) and 23 s (192 k-points) on 4 vCPUs.", "r²SCAN single point with band energies, 3 runs (8 atoms, 100 k-points): from 22 s (bands at 22 k-points) to 40 s (bands at 125 k-points) on 4 vCPUs, summing to 92 s.", "r²SCAN+SOC single point with band energies (8 atoms, 72 k-points, with a search for the band edges over many further k-points): 28 s on 16 vCPUs (AMD EPYC).", "Together these used 16 vCPU-minutes."]}}